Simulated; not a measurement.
{"formula": "CuMn5Se8", "space_group": "F-43m", "property": "plasma frequency and Fermi velocity", "method": {"name": "r²SCAN", "program": "The DFT code and BoltzTraP2 26.3.1", "known_error": "In our tests on 28 metals, its plasma frequencies missed the measured ones by 13% in the median and were mostly too high, most of all in the magnets Fe and FeSn, at 1.7 and 2.6 times the measured."}, "notes": ["BoltzTraP2 interpolated the bands from 172 irreducible k-points. The sums over the Fermi surface are at 300 K, without spin–orbit coupling. The plasma frequency is Drude's, unscreened. All electrons are taken to have one mean free path λ, which isn't calculated. Correlations that make electrons heavier are left out.", "These are the figures of the magnetic order that is given, and can change much with that order.", "The remaining notes are on the crystal's structure and ground state.", "Without a U, r²SCAN can turn an insulating sulfide or selenide with moments into a metal, as r²SCAN did GaV₄S₈ in our tests, though most such metals had no gap in HSE06 either.", "r²SCAN can give a metal moments that are too large, or that the real one lacks, and can choose the wrong order.", "r²SCAN's large moments on Mn made several metals' volumes over 5% too large in our tests."], "caution": "The crystal's structure or ground state is in some doubt; see the notes after the results.", "values": {"plasma_frequency_eV": 2.41, "rms_fermi_velocity_1e5_m_per_s": 3.55, "resistivity_times_mean_free_path_1e-16_ohm_m2": 32.8, "spin_polarisation_of_current_percent": 100}, "structure": {"cell": {"a": 10.621}, "sites": [["Cu", "4a", 0, 0, 0], ["Mn", "4c", 0.25, 0.25, 0.25], ["Mn", "16e", 0.628, 0.628, 0.628], ["Se", "16e", 0.3843, 0.3843, 0.3843], ["Se", "16e", 0.8691, 0.8691, 0.8691]], "relaxed_in": "r²SCAN", "starting_structure": "a calculated one from the Alexandria database"}, "ground_state": {"method": "r²SCAN", "program": "dft", "energy_above_hull_meV_per_atom": 17, "magnetic_order": "ferromagnetic"}, "notes_on_the_results": {"notes": ["The mean plasma frequency is 2.41 eV for the majority spin and 0.00 eV for the minority spin, which add in squares. In these sums the two spins have 0.38 and 0.00 states per eV and atom. With one relaxation time, the current's spin polarisation is 100%, in favour of the majority spin.", "The remaining notes are on the crystal's structure and ground state.", "The Mn ions lie on a symmetry axis and, by a rough count from the net moment, may have their d level partly filled, and no run started from a Jahn–Teller distortion that alternates from ion to ion. So r²SCAN could have missed a gap that needs such a distortion, or an order of the orbitals or charges."]}, "run_times": {"this_property": ["r²SCAN single point with band energies, 7 runs (14 atoms, 7×7×7 k-mesh, spin-polarised): from 23 s (bands at 16 k-points) to 1.9 min (bands at 320 k-points) on 16 vCPUs (AMD EPYC), summing to 7.7 min.", "BoltzTraP2, band interpolation and Boltzmann transport, 4 runs (14 atoms, 10 bands): from 4 s (16 irreducible k-points) to 5 s (172 irreducible k-points) on 4 vCPUs (AMD EPYC), summing to 17 s.", "Together these used 2.1 vCPU-hours."]}}